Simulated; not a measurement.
{"title": "Selective deposition: HfI₄ [hafnium tetraiodide] on a layer of the inhibitor hexyne [3-hexyne] on bare Cu(111)", "layer": {"each_molecule_binds_by": "hexyne → C₆H₉* + ½ H₂", "molecules_in_the_full_cell": 4, "molecules_per_nm2": 2.7, "note": "The layer is taken as given here, whether or not it would form and last at a process's temperature."}, "notation": "A star marks what is bound to the surface, and an inhibitor's group is written as its formula in square brackets.", "series": [{"series": "Selective deposition: HfI₄ [hafnium tetraiodide] on a layer of hexyne [3-hexyne] on each surface", "what_changes": "the surface"}, {"series": "Selective deposition: each precursor on a layer of hexyne [3-hexyne] on bare Cu(111)", "what_changes": "the precursor"}, {"series": "Selective deposition: HfI₄ [hafnium tetraiodide] on a layer of each inhibitor on bare Cu(111)", "what_changes": "the inhibitor"}], "method": {"slab": "The slab was cut from the bulk crystal, with 4 atomic layers. The lowest 2 are held at the bulk's places. Its pattern was then repeated in a wider cell. Learned potentials proposed the layer's packing. For this record DFT relaxed all but the 54 held atoms of the slab's 168 (Cu₁₀₈C₂₄H₃₆), in a periodic cell of 13.08 by 13.08 Å at 120° (1.48 nm²) that is 30 Å high. Those atoms and that height are the full layer's.", "dft": "Plane-wave PAW DFT, with a cutoff of 510 eV (around which the plane waves fade out), a 2×2 mesh of k-points shifted from Γ by 0.5 and 0.5 of a step, Gaussian smearing of 0.2 eV and a dipole correction. Each gas is one molecule in a box, at the same cutoff. Structures were converged on r²SCAN+rVV10's own forces, to 0.05 eV/Å, or at worst 0.1, unless a doubt says otherwise, by our optimiser, in which a learned potential only chooses the next point. Each energy is then a single point with a search for lower electronic states, magnetic ones included. The values in optB88-vdW and rev-vdW-DF2 are such single points on r²SCAN+rVV10's structures, and not those methods' own minima or saddles.", "search": "The structures were proposed by the potential PET-MAD (PET-MAD-S 1.6, learned from r²SCAN without spin), with D3(BJ) added. For binding, the whole precursor was dropped on the layer from up to 32 starts, and the lowest were briefly annealed with the layer. A reaction's own start counts as bound too, unless the potential's way in to it has a hump that would hinder it. A lower start behind such a hump is noted, or listed as a reaction if it binds by over 1.8 eV. Each search's energies count from the lowest, in DFT, of a few forms of the layer alone, among them any lower one that it had itself made. These reactions were searched, unless a note says otherwise: the sort that is fastest on the clean face and up to two others, at the roomiest places that the layer leaves, and the likeliest of a few sorts of attack on the inhibitor. For each, the precursor was lowered into the layer from up to 32 starts, held with its bonds half made, and annealed. The lowest structures were climbed to saddles, or scanned along those bonds. Where the top was low, the precursor was also drawn back out by stages, to look for a higher point on its way in. DFT then converged the best path's top and its products, but didn't follow the path between them. A saddle has a negative curvature in DFT along the reacting bonds, and may have soft unstable motions besides. Where none was reached, the top is a structure that springs held, without the springs' energy, which can lie above or below the true saddle. Where the way in has a top too, the values are for the one whose free energy at 500 K is estimated to be higher, and each rate takes whichever is higher by its own method and temperature. A second learned potential also annealed some of the best structures, and its structure is used where DFT found that clearly lower. A lower pose or path, or another reaction altogether, may exist.", "warnings": "The optimiser's points go through the program's interface for dynamics, which can warn of a trajectory's energy whenever the search jumps to an unrelated structure. A real change of electronic state at a given structure shows against its single point, and is then listed as a doubt.", "states": "All of these are r²SCAN+rVV10's, unless a key names another method. An atom's number is its place in the cell, and a bonded neighbour is any atom within about 1.3 times the sum of the covalent radii, which at a saddle can be a mere contact. Energies count from the surface before the step, with any arriving gas far away. The dipole is the whole cell's, and is positive where its positive end is on top. The room above a site is the mean distance to the inhibitors' nearest heavy atom from points 1.5, 3 and 4.5 Å above it, each counted up to 6 Å. Positions are those of the precursor and the atoms that hold it, with the vacuum along +z.", "rates": "Rates are by transition-state theory, from each named method's energies on r²SCAN+rVV10's structures, with a value for each temperature. The spread is the range of the methods' logarithms. rev-vdW-DF2 and optB88-vdW are close kin, so their agreement shows little. Gases are ideal, with their translation, rigid rotation, symmetry number and spin. Vibrations from the clean face are r²SCAN+rVV10's harmonic ones for the same sort of state without the inhibitor, so they leave out any entropy that crowding takes. Estimated vibrations come from a rule of ours, which turns a gas's rigid motions into soft vibrations and is fitted to calculated ones, so their prefactors are only typical ones. On 919 calculated states, most of them outside that fit, it misses the free energy's thermal part by 12% on average (about 13-fold in a rate at 280 °C), and by far more with bulky ligands, so it's shifted to match a like calculated state where there is one. Every site is taken to cover 0.2 nm², to match the calculated one, to ignore its neighbours and to trap each molecule that strikes it while it's empty. Desorption follows from that by detailed balance. “At once” marks a constant over kT/h, about 10¹³ s⁻¹, where this theory fails and no spread is given. A reaction's rate is how fast an unreacted site is converted for good, if that were its only reaction. A product can fall back until its by-product leaves, or until a further step uses it up, which is assumed to take a second. Only the time that a site spends unreacted is counted, so a rate can exceed that step's. The rate includes the wait for a molecule, so it can't exceed the collisions, and methods that all reach that limit may still differ on the barrier. Tunnelling, other conformers and a weakly bound molecule's free gliding are left out, so the spread isn't the whole error. These are single steps on an ideal face, and not rates of growth."}, "known_errors": ["This method's transition states missed our check against measurements: r²SCAN+rVV10 put 18 of 19, mostly of small molecules on silicon and metals, lower against the gas than experiments do, and was off by 0.38 eV on average (76% of their mean size, or 3.7 decades in a rate at 250 °C), and rev-vdW-DF2 by 0.30 eV (59%). A second check judged r²SCAN+rVV10's mean errors by pass marks that we fixed beforehand. Its measurements are mostly of small molecules, and its desorptions mostly of weakly bound ones, near 200 K. The 55 free-energy barriers to desorption from metals were 22% off, mostly too high, which passes, but is no better than guessing one value for all (rev-vdW-DF2 was 30% off, mostly too low, and misses). Without Au and Ag r²SCAN+rVV10's error is 32%, which would miss. The 31 on bare oxides and graphite were 18% off, which passes (rev-vdW-DF2 was 29% off, and misses). The 20 prefactors of desorption were 1.5 decades off, mostly too high, which only just passes, but is no better than guessing one value for all. The 16 free-energy barriers to a first reaction on metals were 26% off, mostly too low, which misses (rev-vdW-DF2 was 26% off, mostly too low, and misses). The 14 free-energy barriers to a layer's decomposition on metals were 51% off, mostly too high, which misses, and is no better than guessing one value for all (rev-vdW-DF2 was 50% off, and misses). The worst was four times too high, in a perfect layer that left its fragments no free site, and 3 more layers gave no value. The 10 chances that a precursor reacts at a collision were 4.2 decades off, too high in 8, which misses, and is no better than guessing one value for all (rev-vdW-DF2 was 4.0 decades off, too high in 8, and misses). About half of those references are our estimates from the dose that saturates a face, whereas the calculation is for its best site. The 12 chances that H₂ or CH₄ reacts at a collision with a metal were 1.6 decades off, too high in 12, which passes (rev-vdW-DF2 was 1.0 decades off, too high in 10, and passes). The 43 full layers' densities were 27% off, which misses. On metals the outcome was right for 42 of 43 molecules that react on heating, and 18 of 27 that leave whole, which misses. Another 5 of its slowest cases hadn't ended. No rate was checked for a precursor of Mo, Ru or Hf, on a native oxide, or for any precursor on a layer.", "The layer is one packing in a small periodic cell, on an ideal slab, and a missing molecule repeats in every cell. A real layer has a range of gaps, and boundaries and dirt, and can spread aside to make room. A co-reactant can also change it, as by hydrolysing a silane's remaining ligands. So these numbers don't say whether a real film grows. No barrier in a layer has been checked against a measurement.", "Forty cases on layers were searched again, from another seed and with twice the effort. In r²SCAN+rVV10, 76 bound states moved by 0.06 eV on average (5% of the binding), and three were lower by 0.2 to 0.9 eV. 126 reactions' tops moved by 0.15 eV (13% of their mean distance from the gas's level): 12 were lower by 0.2 to 1.3 eV, and 14 higher by 0.2 to 1.0. So the fastest rate at 250 °C moved over a hundredfold on 17 of 75 faces. Both searches share their potentials and their rules for sites, and can miss the same path.", "Outside the rates, energies are electronic ones, extrapolated to no smearing, with no zero-point, thermal or entropy terms and no spin–orbit coupling. They hold for this slab and coverage, and the slab's size wasn't varied for this case.", "These are calculated steps on ideal slabs, and no forecast of whether or where a film grows, even where the methods agree. A rule that we built on such steps called 22 of 50 published cases of selective deposition rightly (44%), where always saying “no selectivity” gets 25."], "on_the_full_layer": {"the_layer_alone": {"room_above_the_roomiest_site_Å": 2.8, "work_function_eV": 3.19, "dipole_e_Å": 1.44}, "binding": {"doubts": ["Some of these results are doubtful; see the notes after them."], "value": {"quantity": "adsorption energy of the whole precursor, which is negative where it binds", "eV": {"r²SCAN+rVV10": -1.37, "optB88-vdW": -1.3, "rev-vdW-DF2": -1.05}, "agreement": "The slab's 3 methods with dispersion agree on the sign, and span 0.32 eV, or 23% of r²SCAN+rVV10's value."}, "held_by": "bonding of its Hf to an inhibitor's C and bonding of its I to the face's Cu", "shortest_distances_Å": {"its I to the face's Cu": 2.63, "its Hf to an inhibitor's C": 2.27}, "height_of_its_Hf_above_the_undisturbed_layer's_highest_heavy_atom_Å": 0.5, "bader_charge_of_the_bound_molecule_e": -0.04, "notes_on_the_results": {"doubts": ["The search moved inhibitors by up to 2.3 Å across the face, and the energies include that. No barrier to those moves was calculated, so the layer may block more than this shows."]}}, "reactions": [{"sort": "scission of its Hf–I bond", "equation": "HfI₄ → HfI₃* + I*", "outcome": "DFT converged a saddle, which in the learned potential leads from the whole precursor to the products.", "doubts": ["Some of these results are doubtful; see the notes after them."], "values": [{"quantity": "energy of the saddle, from the layer and the gas apart", "eV": {"r²SCAN+rVV10": -1.17, "optB88-vdW": -1.02, "rev-vdW-DF2": -0.8}, "agreement": "The slab's 3 methods with dispersion agree on the sign, and span 0.37 eV, or 32% of r²SCAN+rVV10's value."}, {"quantity": "barrier, from the bound precursor to the saddle", "eV": {"r²SCAN+rVV10": 0.2, "optB88-vdW": 0.28, "rev-vdW-DF2": 0.24}, "agreement": "The slab's 3 methods with dispersion span 0.08 eV, or 40% of r²SCAN+rVV10's value."}, {"quantity": "that top less the same reaction's on the clean face, each from its own reactants apart, in its own cell and at its own best site, which needn't be the same one", "eV": {"r²SCAN+rVV10": 1.46, "optB88-vdW": 0.94, "rev-vdW-DF2": 1.17}, "agreement": "The slab's 3 methods with dispersion agree on the sign, and span 0.52 eV, or 36% of r²SCAN+rVV10's value."}, {"quantity": "reaction energy with all the products on the surface, from the layer and the gas apart", "eV": {"r²SCAN+rVV10": -1.25, "optB88-vdW": -1.08, "rev-vdW-DF2": -0.88}, "agreement": "The slab's 3 methods with dispersion agree on the sign, and span 0.37 eV, or 30% of r²SCAN+rVV10's value."}], "states": [{"state": "the reaction's top", "energy_eV": -1.17, "lengths_Å": {"Hf169–I172": 3.98, "I172–Cu93": 2.82}, "height_of_its_Hf_above_the_undisturbed_layer's_highest_heavy_atom_Å": 0.7, "bonded_neighbours_Å": {"Cu93": "9 Cu at 2.50 to 2.56, I172 2.82", "Hf169": "C110 2.17, C109 2.77, I171 2.70, I173 2.70, I170 2.71", "I172": "Cu92 2.56, Cu93 2.82"}, "bader_charges_e": {"Cu93": 0.04, "Hf169": 2.05, "I172": -0.39}, "work_function_eV": 4.06, "dipole_e_Å": 0.72}, {"state": "the products on the surface", "energy_eV": -1.25, "lengths_Å": {"Hf169–I172": 5.0, "I172–Cu93": 2.95}, "height_of_its_Hf_above_the_undisturbed_layer's_highest_heavy_atom_Å": 0.8, "bonded_neighbours_Å": {"Cu93": "9 Cu at 2.49 to 2.56, I172 2.95", "Hf169": "C110 2.15, C109 2.62, H116 2.31, I173 2.68, I171 2.69, I170 2.72", "I172": "Cu92 2.58, Cu88 2.70, Cu93 2.95"}, "bader_charges_e": {"Cu93": 0.04, "Hf169": 2.04, "I172": -0.36}, "work_function_eV": 3.94, "dipole_e_Å": 0.82}], "positions_Å": {"the reaction's top": "Cu92 5.04 1.30 12.10; Cu93 7.26 2.55 12.18; C109 7.65 -3.25 15.24; C110 6.67 -2.11 14.93; Hf169 6.48 -1.45 16.98; I170 8.91 -0.44 17.64; I171 6.03 -3.62 18.51; I172 5.93 1.61 14.48; I173 4.65 0.28 17.97"}, "notes_on_the_results": {"doubts": ["The search moved inhibitors by up to 2.4 Å across the face, and the energies include that. No barrier to those moves was calculated, so the layer may block more than this shows."]}}], "not_searched": ["No attack on the inhibitor was searched, since none of the usual sorts suits it and this precursor."], "rates": {"celsius": [150, 250, 350], "gas_pressure_Pa": 10, "log10_collisions_with_a_site_per_second": [4.0, 3.9, 3.9], "the_whole_molecule": {"vibrations": "estimated", "entropy_of_adsorption_J_per_mol_K_at_250_C_and_1_bar": -200, "desorption": {"log10_prefactor_per_second_at_250_C": 18.2, "arrhenius_activation_energy_eV_at_250_C": {"r²SCAN+rVV10": 1.3, "rev-vdW-DF2": 0.98, "optB88-vdW": 1.23}, "log10_rate_constant_per_second": {"r²SCAN+rVV10": [2.6, 5.6, 7.6], "rev-vdW-DF2": [6.5, 8.7, 10.2], "optB88-vdW": [3.5, 6.3, 8.2], "spread": [3.9, 3.1, 2.6]}}, "log10_share_of_sites_taken_if_it_did_not_react": {"r²SCAN+rVV10": [0.0, -1.7, -3.7], "rev-vdW-DF2": [-2.5, -4.8, -6.3], "optB88-vdW": [-0.1, -2.4, -4.3], "spread": [2.5, 3.1, 2.6]}}, "reactions": [{"equation": "HfI₄ → HfI₃* + I*", "note": "By r²SCAN+rVV10 at 150 °C its product mostly falls back, so its rate rests on the assumed further step, and would be higher if that is quicker.", "vibrations": "from the clean face and estimated", "over_its_transition_state_from_the_bound_molecule": {"log10_prefactor_per_second_at_250_C": 13.1, "arrhenius_activation_energy_eV_at_250_C": {"r²SCAN+rVV10": 0.25, "rev-vdW-DF2": 0.29, "optB88-vdW": 0.33}, "log10_rate_constant_per_second": {"r²SCAN+rVV10": [10.2, 10.7, 11.1], "rev-vdW-DF2": [9.7, 10.3, 10.8], "optB88-vdW": [9.2, 10.0, 10.5], "spread": [1.0, 0.7, 0.6]}}, "log10_reverse_rate_constant_per_second": {"r²SCAN+rVV10": [11.1, 11.3, 11.4], "rev-vdW-DF2": [11.2, 11.4, 11.5], "optB88-vdW": [11.4, 11.5, 11.6], "spread": [0.3, 0.2, 0.2]}, "log10_rate_of_first_reaching_its_product_per_site_per_second": {"r²SCAN+rVV10": [4.0, 3.9, 3.9], "rev-vdW-DF2": [4.0, 3.9, 3.8], "optB88-vdW": [4.0, 3.9, 3.9], "spread": [0.0, 0.0, 0.1]}, "log10_rate_per_site_per_second": {"r²SCAN+rVV10": [-0.9, -2.2, -4.0], "rev-vdW-DF2": [-4.0, -5.8, -7.0], "optB88-vdW": [-2.2, -3.9, -5.4], "spread": [3.1, 3.6, 3.0]}}]}}, "on_the_layer_with_one_molecule_missing": {"the_layer_alone": {"room_above_the_roomiest_site_Å": 3.1, "work_function_eV": 3.39, "dipole_e_Å": 1.29}, "binding": {"doubts": ["Some of these results are doubtful; see the notes after them."], "value": {"quantity": "adsorption energy of the whole precursor, which is negative where it binds", "eV": {"r²SCAN+rVV10": -2.72, "optB88-vdW": -2.21, "rev-vdW-DF2": -2.18}, "agreement": "The slab's 3 methods with dispersion agree on the sign, and span 0.54 eV, or 20% of r²SCAN+rVV10's value."}, "held_by": "bonding of its Hf to an inhibitor's C, bonding of its Hf to the face's Cu and bonding of its I to the face's Cu", "shortest_distances_Å": {"its Hf to the face's Cu": 2.75, "its Hf to an inhibitor's C": 2.26}, "height_of_its_Hf_above_the_undisturbed_layer's_highest_heavy_atom_Å": -1.1, "bader_charge_of_the_bound_molecule_e": 0.1, "notes_on_the_results": {"doubts": ["The search moved inhibitors by up to 1.7 Å across the face, and the energies include that. No barrier to those moves was calculated, so the layer may block more than this shows."]}}, "reactions": [{"sort": "scission of its Hf–I bond", "equation": "HfI₄ → HfI₃* + I*", "outcome": "DFT converged a saddle, which in the learned potential leads from the whole precursor to the products.", "doubts": ["Some of these results are doubtful; see the notes after them."], "values": [{"quantity": "energy of the saddle, from the layer and the gas apart", "eV": {"r²SCAN+rVV10": -2.63, "optB88-vdW": -2.16, "rev-vdW-DF2": -2.11}, "agreement": "The slab's 3 methods with dispersion agree on the sign, and span 0.52 eV, or 20% of r²SCAN+rVV10's value."}, {"quantity": "barrier, from the bound precursor to the saddle", "eV": {"r²SCAN+rVV10": 0.09, "optB88-vdW": 0.05, "rev-vdW-DF2": 0.07}, "agreement": "The slab's 3 methods with dispersion span 0.04 eV, about a value near zero."}, {"quantity": "that top less the same reaction's on the clean face, each from its own reactants apart, in its own cell and at its own best site, which needn't be the same one", "eV": {"r²SCAN+rVV10": 0.0, "optB88-vdW": -0.2, "rev-vdW-DF2": -0.14}, "agreement": "The slab's 3 methods with dispersion span 0.20 eV."}, {"quantity": "reaction energy with all the products on the surface, from the layer and the gas apart", "eV": {"r²SCAN+rVV10": -3.07, "optB88-vdW": -2.48, "rev-vdW-DF2": -2.43}, "agreement": "The slab's 3 methods with dispersion agree on the sign, and span 0.64 eV, or 21% of r²SCAN+rVV10's value."}], "states": [{"state": "the reaction's top", "energy_eV": -2.63, "lengths_Å": {"Hf154–I157": 3.71, "I157–Cu98": 2.9}, "height_of_its_Hf_above_the_undisturbed_layer's_highest_heavy_atom_Å": -1.1, "bonded_neighbours_Å": {"Cu98": "9 Cu at 2.49 to 2.55, I157 2.90", "Hf154": "C126 2.25, C127 2.29, C125 2.84, Cu83 2.69, Cu82 2.79, Cu84 2.88, I156 2.80, I158 2.93, I155 2.97", "I157": "Cu103 2.58, Cu98 2.90, Cu102 3.00"}, "bader_charges_e": {"Cu98": 0.07, "Hf154": 1.95, "I157": -0.4}, "work_function_eV": 4.25, "dipole_e_Å": 0.58}, {"state": "the products on the surface", "energy_eV": -3.07, "lengths_Å": {"Hf154–I157": 6.41, "I157–Cu98": 4.56}, "height_of_its_Hf_above_the_undisturbed_layer's_highest_heavy_atom_Å": -1.2, "bonded_neighbours_Å": {"Cu98": "9 Cu at 2.45 to 2.53", "Hf154": "C127 2.24, C126 2.27, Cu83 2.66, Cu82 2.78, Cu84 2.87, I156 2.80, I155 2.87, I158 2.91", "I157": "Cu105 2.64, Cu102 2.72, Cu106 2.72"}, "bader_charges_e": {"Cu98": 0.0, "Hf154": 1.97, "I157": -0.35}, "work_function_eV": 4.17, "dipole_e_Å": 0.64}], "positions_Å": {"the reaction's top": "Cu86 13.86 1.25 12.16; Cu94 9.47 3.73 12.19; Cu98 9.48 1.22 12.16; Cu102 9.43 -1.28 12.16; Cu103 11.67 -0.02 12.12; Hf154 11.95 3.55 14.47; I155 8.99 3.67 14.75; I156 11.92 3.39 17.27; I157 10.71 0.06 14.52; I158 14.25 1.75 14.68"}, "notes_on_the_results": {"doubts": ["The search moved inhibitors by up to 2.1 Å across the face, and the energies include that. No barrier to those moves was calculated, so the layer may block more than this shows."]}}], "not_searched": ["No further reaction was searched, since in the learned potential the precursor reacts freely with the face itself."], "rates": {"celsius": [150, 250, 350], "gas_pressure_Pa": 10, "log10_collisions_with_a_site_per_second": [4.0, 3.9, 3.9], "the_whole_molecule": {"vibrations": "estimated", "entropy_of_adsorption_J_per_mol_K_at_250_C_and_1_bar": -200, "desorption": {"log10_prefactor_per_second_at_250_C": 18.2, "arrhenius_activation_energy_eV_at_250_C": {"r²SCAN+rVV10": 2.65, "rev-vdW-DF2": 2.12, "optB88-vdW": 2.15}, "log10_rate_constant_per_second": {"r²SCAN+rVV10": [-13.4, -7.3, -3.2], "rev-vdW-DF2": [-7.1, -2.2, 1.0], "optB88-vdW": [-7.4, -2.5, 0.8], "spread": [6.3, 5.1, 4.2]}}, "log10_share_of_sites_taken_if_it_did_not_react": {"r²SCAN+rVV10": [0.0, 0.0, 0.0], "rev-vdW-DF2": [0.0, 0.0, 0.0], "optB88-vdW": [0.0, 0.0, 0.0], "spread": [0.0, 0.0, 0.0]}}, "reactions": [{"equation": "HfI₄ → HfI₃* + I*", "vibrations": "from the clean face and estimated", "over_its_transition_state_from_the_bound_molecule": {"log10_prefactor_per_second_at_250_C": 13.1, "arrhenius_activation_energy_eV_at_250_C": {"r²SCAN+rVV10": 0.13, "rev-vdW-DF2": 0.12, "optB88-vdW": 0.1}, "log10_rate_constant_per_second": {"r²SCAN+rVV10": [11.6, 11.9, 12.1], "rev-vdW-DF2": [11.7, 12.0, 12.2], "optB88-vdW": [12.0, 12.2, 12.3], "spread": [0.4, 0.3, 0.2]}}, "log10_reverse_rate_constant_per_second": {"r²SCAN+rVV10": [6.8, 7.8, 8.5], "rev-vdW-DF2": [8.2, 8.9, 9.4], "optB88-vdW": [8.3, 9.0, 9.5], "spread": [1.5, 1.2, 1.0]}, "log10_chance_that_a_colliding_molecule_reacts_before_it_leaves": {"r²SCAN+rVV10": [0.0, 0.0, 0.0], "rev-vdW-DF2": [0.0, 0.0, 0.0], "optB88-vdW": [0.0, 0.0, 0.0], "spread": [0.0, 0.0, 0.0]}, "log10_rate_per_site_per_second": {"r²SCAN+rVV10": [3.9, 3.7, 3.4], "rev-vdW-DF2": [3.4, 3.0, 2.7], "optB88-vdW": [3.5, 3.1, 2.8], "spread": [0.5, 0.7, 0.7]}}]}}, "run_times": ["annealing of the layer with the learned potential PET-MAD and D3(BJ), 2 runs (153 to 168 atoms): 772 to 886 s each on 16 vCPUs (AMD EPYC).", "search for the precursor's poses on the layer with the learned potential PET-MAD and D3(BJ), 2 runs (158 to 173 atoms): 906 to 975 s each on 16 vCPUs (AMD EPYC).", "search for the precursor's reaction in the layer with the learned potential PET-MAD and D3(BJ), 2 runs (158 to 173 atoms): 2,598 to 5,110 s each on 16 vCPUs (AMD EPYC).", "r²SCAN+rVV10 relaxation of a molecule in the DFT code, with the learned potential PET-MAD choosing the steps (5 atoms): 16 s on 8 vCPUs (AMD EPYC).", "r²SCAN+rVV10 single point of a molecule in the DFT code, with a search for lower electronic states (5 atoms): 25 s on 8 vCPUs (AMD EPYC).", "r²SCAN+rVV10 relaxation, with the learned potential PET-MAD choosing the steps, 11 runs (153 to 173 atoms): 79 to 885 s each on 16 vCPUs (AMD EPYC, Intel Xeon).", "anneals by molecular dynamics, and relaxations with a learned potential, and not DFT, 6 runs (158 to 173 atoms): 148 to 212 s each on one shared H100.", "r²SCAN+rVV10 single point, with a search for lower electronic states, 8 runs (153 to 173 atoms): 1,387 to 3,713 s each on 16 vCPUs (AMD EPYC, Intel Xeon).", "r²SCAN+rVV10 search for a saddle in the DFT code, with the learned potential PET-MAD choosing the steps, 3 runs (158 to 173 atoms): 383 to 5,518 s each on 16 vCPUs (AMD EPYC, Intel Xeon).", "rev-vdW-DF2 single point, with a search for lower electronic states, 8 runs (153 to 173 atoms): 717 to 4,910 s each on 16 vCPUs (AMD EPYC, Intel Xeon).", "optB88-vdW single point, with a search for lower electronic states, 8 runs (153 to 173 atoms): 687 to 3,323 s each on 16 vCPUs (AMD EPYC, Intel Xeon).", "rev-vdW-DF2 single point of a molecule in the DFT code, with a search for lower electronic states (5 atoms): 19 s on 8 vCPUs (AMD EPYC).", "optB88-vdW single point of a molecule in the DFT code, with a search for lower electronic states (5 atoms): 19 s on 8 vCPUs (AMD EPYC)."]}